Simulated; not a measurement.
{"step": "H in the O vacancy → the vacancy + H on a nearby anion, in a cell of charge +1", "site": "a vacancy of O", "place": "6.1 Å into the amorphous HfO₂ from interface 1, monolayer WS₂ under amorphous HfO₂", "stack": "amorphous HfO₂ on monolayer WS₂", "series": ["the reactions of one O vacancy (at O159, a vacancy of O) in a stack of amorphous HfO₂ on monolayer WS₂, by the reagent", "the step H in the O vacancy → the vacancy + H on a nearby anion, in a cell of charge +1, at the O vacancy of amorphous HfO₂ in a stack of amorphous HfO₂ on monolayer WS₂, by its depth at interface 1, monolayer WS₂ under amorphous HfO₂", "H in the O vacancy → the vacancy + H on a nearby anion, in a cell of charge +1, at the vacancy that O159 leaves in a stack of amorphous HfO₂ on monolayer MoS₂, and in stacks of the same bonding, by the sheet's metal"], "model": "The clean cell has 198 atoms and is 12.7 × 11.0 Å in the plane. It repeats 6 Å of monolayer WS₂ and 13 Å of amorphous HfO₂, with no vacuum. The periodic stack alternates unstrained monolayer WS₂ with amorphous HfO₂, whose outermost O atoms are 11 Å apart, across van der Waals gaps. One S atom has a weak bond of 2.9 Å to an exposed Hf. The oxide's faces have 2.9 hydroxyl groups per nm². The oxide was melted and quenched alone, between flat walls, on the learned potential NEP89, and then annealed on the learned potential PET-MAD, while a restraint kept the film from polarising along the normal. This one was chosen from 8 that r²SCAN+rVV10 relaxed, by their energies, gaps, built-in fields and odd coordinations. It was made with Mo, of which W then replaced all. r²SCAN+rVV10 aged it by keeping whichever of 294 local disturbances lowered it without ordering the glass further, and relaxed its atoms and its period. It is one model of many possible local structures.", "method": "Plane-wave PAW DFT in our DFT code, with waves that fade out about a cutoff of 510 eV and end at 561, the one k-point (¼, ¼, ¼) and 0.01 eV of Gaussian smearing. A model of springs sketched routes for this step, with its possible partners and the sides from which they meet. A learned potential followed those, and proposed 4 routes. The meta-GGA r²SCAN took a single point at each one's top, and relaxed the ends of the lowest 3, with all atoms free in a fixed lattice. It ran a climbing-image nudged elastic band of five inner images on 1 of them. The screened hybrid HSE06 then relaxed that route's ends and band again. The values in the double range-separated hybrid HISS are single points on HSE06's structures. In this stack r²SCAN has rVV10 and HSE06 has D3(BJ), and the others have no dispersion. A charge's periodic images are removed by this study's own solution of Komsa and Pasquarello's model for layered dielectrics. A band edge is the bulk's in the same functional, lined up by the potential in its layer. In the model that corrects for periodic images, the sheet has its bulk crystal's permittivities over one layer's spacing, and a further 0.6 Å of vacuum, with smoothed edges, parts it from the insulator on each side. That width was fitted to the far atoms' potentials in 58 charged states of such stacks with glasses, and in five with h-BN. Every functional's start, top and end were solved with a search for lower electronic states. This is one step at one site of one model, and another mechanism can be lower. The energies have no vibrations, tunnelling or temperature.", "known_errors": "Against 10 measured activation energies of H₂'s reaction with dangling bonds and of the H's loss, with zero-point terms, HSE06 was 0.35 eV off on average (16% of their size). That missed our marks, but beat predicting no change between like cases. The others' mean misses were: HISS 0.36 eV (17%), r²SCAN 0.39 eV (18%). At the Si and Ge of a channel, its barriers counted from H₂ in the gas were on average 0.33 eV too low (21%), and its energies to free an H atom 0.48 eV too high (18%). Some of the measured barriers count from H₂ dissolved in the oxide, which could move that first error by 0.1 eV (6%) either way. Those are all in Si, SiGe, SiC or SiO₂, and no other material's, passivant's or step's energy was checked. In 162 cases drawn at random, a wider search from another seed found a top over 0.1 eV lower in r²SCAN for 11, by up to 1.05 eV (65% of its barrier). In 124 cases, VASP's r²SCAN barrier on the same structures differed by 0.01 eV on average (0.9%).", "conventions": "The reaction energy is the end's less the start's. Each is this route's own local minimum, with the reactants or the products side by side, and their lowest form can lie well under it. Atoms keep their numbers in the clean stack, but for added ones and the site's own H, which follow those, and z runs across the layers. Each near atom is given in one periodic image, so a bond may cross the cell's edge. An IAO charge is an atom's charge in our DFT code's intrinsic atomic orbitals. This thin cell's gap is wider than the bulk's, so it can hold a carrier on atoms that it would leave in a thick layer.", "bonds_in_HSE06": {"broken": ["Hf71–H199", "Hf88–H199"], "formed": ["O110–H199"]}, "barrier_eV": {"HSE06": 2.8, "HISS": 3.03, "r²SCAN": 2.75}, "reverse_barrier_eV": {"HSE06": 0.29, "HISS": 0.36, "r²SCAN": 0.23}, "reaction_energy_eV": {"HSE06": 2.51, "HISS": 2.67, "r²SCAN": 2.52}, "agreement_of_the_functionals": {"spread_of_the_barrier": "0.28 eV, or 10% of HSE06's barrier", "all_give_the_reaction_energy_one_sign": true}, "paths": {"HSE06": {"distance_along_it_angstrom": [0.0, 0.24, 0.89, 1.7, 2.38, 3.24, 3.9], "uncorrected_energy_eV": [0.0, 0.0, 0.19, 1.24, 2.8, 2.61, 2.51], "lengths_angstrom": {"Hf71–H199": [2.06, 2.05, 2.29, 3.0, 3.44, 4.08, 4.5], "Hf88–H199": [2.0, 2.0, 2.07, 2.12, 2.2, 2.76, 2.96], "O110–H199": [2.66, 2.66, 2.49, 1.9, 1.13, 0.97, 0.98]}}, "r²SCAN": {"distance_along_it_angstrom": [0.0, 0.58, 1.11, 1.83, 2.42, 3.08, 3.73], "uncorrected_energy_eV": [0.0, 0.06, 0.4, 1.6, 2.75, 2.65, 2.52], "lengths_angstrom": {"Hf71–H199": [2.06, 2.15, 2.57, 3.15, 3.53, 4.02, 4.51], "Hf88–H199": [2.0, 2.05, 2.11, 2.15, 2.25, 2.7, 2.98], "O110–H199": [2.66, 2.59, 2.34, 1.75, 1.09, 0.97, 0.98]}}}, "hydrogen's_vibrations_in_r²SCAN": {"moving_atoms_with_all_others_held": ["H199"], "harmonic_modes_per_cm": {"start": [821, 913, 1486], "top": [308, 876, 1641], "end": [718, 864, 3307]}, "note": "The top's unstable mode needs atoms that are held here, so it isn't among these, and the top's zero-point term keeps a mode too many.", "zero_point_energy_to_add_eV": {"barrier": {"H": -0.025, "D": -0.017}, "reverse_barrier": {"H": -0.128, "D": -0.091}, "reaction_energy": {"H": 0.103, "D": 0.073}}}, "rates": {"about": "Estimates as (kT/h) exp(−barrier/kT), with any zero-point term above, and with no entropy or tunnelling. They are for atoms that already lie as at that end, so the supply of a reactant isn't in them. A barrier under 0.15 eV has none, nor has a path with no top between its ends, or an end that is held or that lies over a dip. The isotope ratio is from the harmonic partition functions of the modes above. An error of 0.1 eV is a factor of 18 at 125 °C, and of 6 at 400 °C.", "forward at 125 °C": {"log10_per_second": {"HSE06": -22.2, "HISS": -25.1, "r²SCAN": -21.6}, "spread_in_decades": 3.5, "rate_over_that_with_D_for_every_moving_H": 1.1}, "forward at 400 °C": {"log10_per_second": {"HSE06": -7.6, "HISS": -9.4, "r²SCAN": -7.3}, "spread_in_decades": 2.1, "rate_over_that_with_D_for_every_moving_H": 1.0}, "reverse at 125 °C": {"log10_per_second": {"HSE06": 10.9, "HISS": 10.0}, "spread_in_decades": 0.9, "rate_over_that_with_D_for_every_moving_H": 2.6}, "reverse at 400 °C": {"log10_per_second": {"HSE06": 11.9, "HISS": 11.4}, "spread_in_decades": 0.5, "rate_over_that_with_D_for_every_moving_H": 1.7}}, "electrons_in_HSE06": {"gap of monolayer WS₂, eV": 2.07, "start": {"iao_charges": {"H199": -0.33, "Hf88": 1.48, "Hf52": 1.57, "Hf71": 1.53, "O110": -0.72}}, "top": {"iao_charges": {"H199": 0.17, "Hf88": 1.29, "Hf52": 1.44, "Hf71": 1.44, "O110": -0.72}, "localised orbitals over the valence edge of monolayer WS₂": [{"eV": 1.33, "spin": "both", "filling": 1.0, "largest_shares": {"H199": 0.3, "Hf88": 0.13, "Hf71": 0.1, "O110": 0.08}}]}, "end": {"iao_charges": {"H199": 0.4, "Hf88": 1.25, "Hf52": 1.42, "Hf71": 1.36, "O110": -0.7}, "localised orbitals over the valence edge of monolayer WS₂": [{"eV": 1.68, "spin": "both", "filling": 1.0, "largest_shares": {"Hf88": 0.24, "Hf71": 0.17, "Hf52": 0.09, "Hf58": 0.07}}]}}, "ends_in_HSE06": {"start": [{"atom": "H199", "bonds_angstrom": {"Hf88": 2.003, "Hf71": 2.055}, "bond_angles_degrees": [134.1]}, {"atom": "Hf88", "bonds_angstrom": {"H199": 2.003, "O176": 2.045, "O120": 2.104, "O110": 2.117, "O100": 2.134, "O180": 2.229, "O104": 2.271}}, {"atom": "Hf52", "bonds_angstrom": {"O95": 2.015, "O108": 2.066, "O174": 2.093, "O143": 2.101, "O168": 2.129, "O186": 2.31}}, {"atom": "Hf71", "bonds_angstrom": {"O179": 2.033, "O151": 2.05, "H199": 2.055, "O185": 2.091, "O186": 2.117, "O150": 2.209, "O107": 2.518}}, {"atom": "O110", "bonds_angstrom": {"Hf53": 1.989, "Hf93": 2.102, "Hf88": 2.117}, "bond_angles_degrees": [94.4, 102.5, 106.8]}], "end": [{"atom": "H199", "bonds_angstrom": {"O110": 0.976}}, {"atom": "Hf88", "bonds_angstrom": {"O176": 2.021, "O100": 2.083, "O120": 2.126, "O104": 2.244, "O110": 2.286, "O180": 2.324}}, {"atom": "Hf52", "bonds_angstrom": {"O95": 2.024, "O174": 2.086, "O108": 2.111, "O168": 2.18, "O186": 2.23, "O143": 2.246}}, {"atom": "Hf71", "bonds_angstrom": {"O179": 2.047, "O186": 2.076, "O151": 2.085, "O185": 2.099, "O150": 2.283, "O107": 2.505}}, {"atom": "O110", "bonds_angstrom": {"H199": 0.976, "Hf53": 2.123, "Hf93": 2.203, "Hf88": 2.286}, "bond_angles_degrees": [90.2, 101.2, 103.5, 108.3, 123.9, 125.8]}]}, "near_atoms_in_HSE06_angstrom": {"start": {"H199": [0.11, 1.14, 1.27], "O110": [0.83, -0.55, -0.67], "Hf88": [1.88, 1.0, 0.32], "O104": [1.8, -0.72, 1.8], "Hf52": [-2.65, 0.78, -0.05], "O95": [-2.16, -0.07, -1.81], "Hf93": [1.96, -2.09, 0.2], "O168": [-1.36, 2.2, -0.98], "Hf53": [1.46, -0.56, -2.55], "O120": [2.39, 1.25, -1.7], "O100": [1.37, 3.02, -0.16], "O186": [-2.25, 0.87, 2.23], "O180": [3.43, -0.49, -0.24], "Hf71": [-0.44, 1.34, 3.23], "O183": [0.23, 0.72, -3.47], "O124": [0.03, -2.05, -2.97], "O105": [0.67, -3.58, -0.47], "O129": [-1.97, -3.05, -0.94], "Hf58": [-0.51, 3.79, 0.04], "O157": [2.35, -2.46, -1.99], "O185": [-0.28, -0.64, 3.88], "O107": [-1.27, 3.31, 1.9], "O176": [3.14, 1.52, 1.84], "O179": [0.95, 2.8, 3.01]}, "top, those over 0.1 Å from the start": {"H199": [0.0, 0.0, 0.0], "O110": [0.72, -0.59, -0.64], "Hf52": [-2.53, 0.81, 0.0], "O168": [-1.5, 2.34, -1.13], "Hf71": [-0.48, 1.27, 3.16], "O107": [-1.33, 3.24, 1.83], "O179": [0.95, 2.7, 2.85]}, "end, those over 0.1 Å from the start": {"H199": [-0.29, -0.72, -0.86], "O110": [0.67, -0.64, -0.76], "Hf88": [1.76, 1.03, 0.35], "O104": [1.69, -0.7, 1.77], "Hf52": [-2.54, 0.86, 0.05], "O95": [-2.02, -0.05, -1.68], "O168": [-1.54, 2.38, -1.14], "Hf53": [1.53, -0.58, -2.7], "O120": [2.31, 1.12, -1.7], "O186": [-2.34, 0.88, 2.27], "O180": [3.33, -0.57, -0.24], "Hf71": [-0.51, 1.33, 3.14], "Hf58": [-0.51, 3.67, 0.08], "O107": [-1.37, 3.34, 1.92]}}, "other_routes_in_r²SCAN": ["Its end relaxed to the start's bonds, or most of the way."], "run_times": ["r²SCAN relaxation in our DFT code (198 atoms): 143 s on 16 vCPUs (AMD EPYC).", "r²SCAN single point with a search for lower states in our DFT code, 4 runs (198 atoms): 217 to 1,147 s each on 16 vCPUs (AMD EPYC, Intel Xeon).", "sketches of the reaction's routes from a model of springs: 4 s on 2 vCPUs (Intel Xeon).", "searches for saddles and their ends with a learned potential, and not DFT (198 atoms): 45 s on one shared H100.", "r²SCAN single point in our DFT code, 4 runs (198 atoms): 75 to 176 s each on 16 vCPUs (Intel Xeon 6975P-C).", "r²SCAN relaxation of a reaction's end in our DFT code, 6 runs (198 atoms): 244 to 697 s each on 16 vCPUs (AMD EPYC 9755, Intel Xeon, Intel Xeon 6975P-C).", "r²SCAN elastic band in our DFT code (198 atoms): 974 s on 16 vCPUs (AMD EPYC).", "HSE06 relaxation in our DFT code (198 atoms): 1,190 s on 16 vCPUs (AMD EPYC).", "HSE06 single point with a search for lower states in our DFT code (198 atoms): 57 s on one H200.", "HSE06 relaxation of a reaction's end in our DFT code, 2 runs (198 atoms): 642 to 2,572 s each on 16 vCPUs (Intel Xeon).", "HSE06 elastic band in our DFT code (198 atoms): 3,325 s on 32 vCPUs (AMD EPYC).", "HSE06 single point with a search for lower states in our DFT code, 3 runs (198 atoms): 54 to 59 s each on one H100.", "HISS single point with a search for lower states in our DFT code, 4 runs (198 atoms): 74 to 91 s each on one H100.", "r²SCAN displacements of hydrogen in our DFT code, 3 runs (198 atoms): 293 to 622 s each on 16 vCPUs (Intel Xeon)."]}